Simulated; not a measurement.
{"formula": "C10H12I4N2Pb", "space_group": "P2_1/c", "property": "Bader charges", "method": {"name": "r²SCAN+rVV10, with Bader's analysis of the density", "program": "our DFT code", "known_error": "In our tests on over 100 crystals, our DFT code's and VASP's mean charges of an element differed by 0.01 e in the median, and by about 0.3 e at most, in perchlorates, where our DFT code's match a calculation with all the electrons."}, "notes": ["Sites are numbered by element in the order of the structure's list, and are given only where an element's atoms differ by 0.05 e or more.", "A Bader charge is not an oxidation state: in a salt it's usually smaller, and in an alloy it also counts how the atoms share the space.", "Our own script averages the atoms' charges, and gives any maximum of the density on a bond between two like atoms of a non-metal or metalloid to those atoms.", "The values leave out spin–orbit coupling.", "The remaining notes are on the crystal's structure and ground state.", "Without spin–orbit coupling, the gap in r²SCAN+rVV10 of a halide of Tl or Pb is typically about 10% too narrow.", "With spin–orbit coupling a gap in r²SCAN+rVV10 is usually too narrow, so it needn't be nearer the real one than the gap without."], "caution": "The crystal's structure or ground state is in some doubt; see the notes after the results.", "structure": {"cell": {"a": 10.997, "b": 8.97, "c": 8.735, "beta": 90.28}, "sites": [["N", "4e", 0.2404, 0.0985, 0.4063], ["H", "4e", 0.1546, 0.065, 0.4363], ["H", "4e", 0.1999, 0.6093, 0.1159], ["H", "4e", 0.2474, 0.2127, 0.4307], ["H", "4e", 0.2486, 0.0846, 0.2879], ["H", "4e", 0.3545, 0.754, 0.2591], ["H", "4e", 0.429, 0.2161, 0.2877], ["Pb", "2a", 0, 0, 0], ["C", "4e", 0.2958, 0.5905, 0.0947], ["C", "4e", 0.3322, 0.0133, 0.4898], ["C", "4e", 0.3838, 0.6729, 0.1754], ["C", "4e", 0.456, 0.0429, 0.4585], ["C", "4e", 0.4949, 0.1505, 0.351], ["I", "4e", 0.0084, 0.6857, 0.8167], ["I", "4e", 0.2884, 0.0332, 0.0145]], "relaxed_in": "r²SCAN+rVV10", "starting_structure": "a measured one from the Crystallography Open Database"}, "values": {"mean_charges_e": {"N": -1.17, "H": 0.27, "Pb": 1.01, "C": 0.05, "I": -0.6}, "charges_of_unlike_sites_e": {"H1": 0.47, "H2": 0.08, "H3": 0.46, "H4": 0.46, "H5": 0.08, "H6": 0.06, "C1": 0.02, "C2": 0.23, "C3": 0.01, "C4": 0.01, "C5": -0.02}, "mean_basin_volumes_Å3": {"N": 12.7, "H": 5.0, "Pb": 26.7, "C": 11.1, "I": 51.3}}, "ground_state": {"method": "r²SCAN+rVV10", "program": "our DFT code", "energy_above_hull_meV_per_atom": 130, "magnetic_order": "none"}, "notes_on_the_results": {"notes": ["The remaining notes are on the crystal's structure and ground state.", "The ground state's band edges weren't searched for again with spin–orbit coupling, so its gap with that may be too wide."]}, "run_times": {"this_property": ["Our DFT code, r²SCAN+rVV10 single point with Bader charges (58 atoms, 54 k-points): 37 s on 16 vCPUs (AMD EPYC)."]}}